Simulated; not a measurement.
{"formula": "ZnO", "space_group": "P3m1", "property": "electronic permittivity and Born charges", "method": {"name": "HSE06 perturbation theory, with the ions held, on the structure from r²SCAN", "program": "dft", "known_error": "In our tests of HSE06 on 19 crystals without moments, the electronic permittivity was typically 2% from the measured one, and at worst 35% too low."}, "notes": ["The indices and the reflectance, at normal incidence, hold well below the gap and above the vibrations, and the polarisability is by Clausius and Mossotti's relation. A single permittivity is a mean over directions, and the single index and the reflectance follow from the mean electronic permittivity. The principal indices are listed lowest first, and the birefringence is their spread.", "Tensors have x along a and y in the plane of a and b, and a Born tensor is that of the atom at its site's listed position, with a row for each direction of the field. An element's sites are numbered in the structure's order.", "The structure's stability wasn't tested in HSE06.", "The remaining notes are on the crystal's structure and ground state.", "The gap of an oxide of Zn, Cd, In or tetravalent Sn in r²SCAN is often half the real one."], "caution": "Some of these results are doubtful; see the notes after them.", "values": {"electronic_permittivity": 3.75, "refractive_index": 1.94, "principal_refractive_indices": [1.934, 1.934, 1.944], "birefringence": 0.011, "reflectance_below_the_gap": 0.102, "electronic_polarisability_Å3_per_formula_unit": 2.7, "electronic_permittivity_tensor": [[3.74, 0, 0], [0, 3.74, 0], [0, 0, 3.78]], "born_charges_e": [{"site": "Zn1", "mean": 2.09, "tensor": [[2.07, 0, 0], [0, 2.07, 0], [0, 0, 2.13]]}, {"site": "Zn2", "mean": 2.09, "tensor": [[2.07, 0, 0], [0, 2.07, 0], [0, 0, 2.12]]}, {"site": "Zn3", "mean": 2.09, "tensor": [[2.07, 0, 0], [0, 2.07, 0], [0, 0, 2.14]]}, {"site": "Zn4", "mean": 2.09, "tensor": [[2.09, 0, 0], [0, 2.09, 0], [0, 0, 2.07]]}, {"site": "Zn5", "mean": 2.09, "tensor": [[2.07, 0, 0], [0, 2.07, 0], [0, 0, 2.12]]}, {"site": "Zn6", "mean": 2.09, "tensor": [[2.09, 0, 0], [0, 2.09, 0], [0, 0, 2.07]]}, {"site": "O1", "mean": -2.09, "tensor": [[-2.08, 0, 0], [0, -2.08, 0], [0, 0, -2.12]]}, {"site": "O2", "mean": -2.09, "tensor": [[-2.07, 0, 0], [0, -2.07, 0], [0, 0, -2.12]]}, {"site": "O3", "mean": -2.09, "tensor": [[-2.08, 0, 0], [0, -2.08, 0], [0, 0, -2.12]]}, {"site": "O4", "mean": -2.09, "tensor": [[-2.07, 0, 0], [0, -2.07, 0], [0, 0, -2.12]]}, {"site": "O5", "mean": -2.08, "tensor": [[-2.08, 0, 0], [0, -2.08, 0], [0, 0, -2.09]]}, {"site": "O6", "mean": -2.09}]}, "measured": ["Measured on ZnO (P63mc): electronic permittivity 3.7 (optical frequencies).", "Measured on ZnO (wurtzite, P63mc): refractive index 2 (300 K).", "Measured on ZnO (P63mc): refractive index 2.1 (at 550 nm, transparent contact layer material).", "Measured on ZnO (wurtzite, P63mc): refractive index 2.029 (one of two listed values).", "Measured on ZnO (zincite, P63mc): size of the birefringence 0.016 (at 589 nm, uniaxial positive).", "Measured on ZnO (hexagonal, P63mc): size of the birefringence 0.016 (at 589 nm)."], "structure": {"cell": {"a": 3.229, "c": 15.686}, "sites": [["Zn", "1a", 0, 0, 0], ["Zn", "1a", 0, 0, 0.3334], ["Zn", "1a", 0, 0, 0.6665], ["Zn", "1b", "1/3", "2/3", 0.1669], ["Zn", "1b", "1/3", "2/3", 0.4999], ["Zn", "1c", "2/3", "1/3", 0.8334], ["O", "1a", 0, 0, 0.1261], ["O", "1a", 0, 0, 0.4592], ["O", "1a", 0, 0, 0.7927], ["O", "1b", "1/3", "2/3", 0.2927], ["O", "1b", "1/3", "2/3", 0.6258], ["O", "1c", "2/3", "1/3", 0.9592]], "relaxed_in": "r²SCAN", "starting_structure": "a calculated one from the Alexandria database"}, "ground_state": {"method": "r²SCAN", "program": "dft", "energy_above_hull_meV_per_atom": 0, "magnetic_order": "none"}, "notes_on_the_results": {"notes": ["Where the gap without exact exchange is narrow or closed, as it is here, HSE06's electronic permittivity can be far off."]}, "run_times": {"this_property": ["HSE06 single point (12 atoms, 98 k-points): 28 s on 16 vCPUs (Intel Xeon).", "HSE06 DFPT permittivity and Born charges with their ground state (12 atoms, 98 k-points, further k-points of its own for the field's response): 2.7 min on 16 vCPUs (Intel Xeon).", "Together these used 50 vCPU-minutes."]}}